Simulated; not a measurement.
{"formula": "PdPt5Bi", "space_group": "P4/mmm", "property": "plasma frequency and Fermi velocity", "method": {"name": "r²SCAN", "program": "The DFT code and BoltzTraP2 26.3.1", "known_error": "In our tests on 28 metals, its plasma frequencies missed the measured ones by 13% in the median and were mostly too high, most of all in the magnets Fe and FeSn, at 1.7 and 2.6 times the measured."}, "notes": ["BoltzTraP2 interpolated the bands from 1014 irreducible k-points. The sums over the Fermi surface are at 300 K, without spin–orbit coupling. The plasma frequency is Drude's, unscreened. All electrons are taken to have one mean free path λ, which isn't calculated. Correlations that make electrons heavier are left out."], "values": {"plasma_frequency_eV": 5.57, "rms_fermi_velocity_1e5_m_per_s": 4.91, "resistivity_times_mean_free_path_1e-16_ohm_m2": 9.21, "lowest_plasma_frequency_eV": 4.92, "highest_plasma_frequency_eV": 5.86, "resistivity_times_mean_free_path_along_best_axis_1e-16_ohm_m2": 8.13, "resistivity_times_mean_free_path_along_worst_axis_1e-16_ohm_m2": 12.5}, "structure": {"cell": {"a": 3.878, "c": 8.2}, "sites": [["Pd", "1a", 0, 0, 0], ["Pt", "1c", 0.5, 0.5, 0], ["Pt", "4i", 0, 0.5, 0.2482], ["Bi", "1d", 0.5, 0.5, 0.5]], "relaxed_in": "r²SCAN", "starting_structure": "a calculated one from the Alexandria database"}, "ground_state": {"method": "r²SCAN", "program": "dft", "energy_above_hull_meV_per_atom": 56, "magnetic_order": "none"}, "notes_on_the_results": {"notes": ["The plasma frequency is 5.86 eV in the ab plane and 4.92 along c, with a root mean square of 5.57. On their own k-mesh, these sums have 0.87 states per eV and atom at the Fermi level.", "The resistivity times λ is 8.13 × 10⁻¹⁶ Ω m² in the ab plane and 12.5 along c, with a harmonic mean of 9.21."]}, "run_times": {"this_property": ["r²SCAN single point with band energies, 2 runs (7 atoms, 384 k-points): 13 s (bands at 72 k-points) and 14 s (bands at 165 k-points) on 4 vCPUs (Intel Xeon).", "r²SCAN single point with band energies, 5 runs (7 atoms, 384 k-points): from 7 s to 18 s (both of those: bands at 320 k-points) on 16 vCPUs, summing to 58 s.", "BoltzTraP2, band interpolation and Boltzmann transport, 4 runs (7 atoms, 9 bands): from 6 s (72 irreducible k-points) to 14 s (400 irreducible k-points) on 4 vCPUs (AMD EPYC), summing to 40 s.", "Together these used 20 vCPU-minutes."]}}